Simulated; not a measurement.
{"formula": "ScHf2Co9", "space_group": "R-3m", "property": "magnetic ground state among collinear orders", "method": {"name": "r²SCAN", "program": "dft", "known_error": "On metals of V to Ni other than oxides and halides in our tests, it told rightly whether a magnet has a net moment or is an antiferromagnet in 82 of 96, made strong magnets' net moments 14% too large on average, and gave moments to 13 of 22 that have no magnetic order. Its competing phases and elements may have used any of our builds. Put on one zero, their energies agreed within 0.13 meV per atom in nine of ten, but about one magnetic run in fifty ended in another state."}, "notes": ["The moments are spins alone, and a site's is that within a sphere whose radius is about 0.4 of its atom's shortest bond.", "A label such as Co1 counts that element's sites, in the structure's order.", "The values with spin–orbit coupling rest on a further run, with no atom moved and the spins started along c. All the others leave it out.", "Moments that are too large can reverse the polarisation's sign, as they do in iron.", "r²SCAN puts the magnetic metals Cr, Fe and Co too low in energy beside many of their compounds, so one that has been made can seem unstable, most of all where that element is among its competing phases.", "In our tests r²SCAN made most magnetic metals' net moments too large, a few by over half. A weak moment can be several times too large, and even a large one may not be real."], "caution": "Some of these results are doubtful; see the notes after them.", "structure": {"cell": {"a": 4.821, "c": 23.574}, "sites": [["Sc", "3a", 0, 0, 0], ["Hf", "6c", 0, 0, 0.1403], ["Co", "3b", 0, 0, 0.5], ["Co", "6c", 0, 0, 0.332], ["Co", "18h", 0.167, 0.833, 0.2496]], "relaxed_in": "r²SCAN", "starting_structure": "a calculated one from the Alexandria database"}, "values": {"magnetic_order": "ferromagnetic", "kind_of_order_is_decided_in_this_method": true, "net_moment_μB_per_formula_unit": 11.63, "magnetisation_T": 0.86, "site_moments_μB": {"Sc": -0.33, "Hf": -0.33, "Co1": 1.52, "Co2": 1.81, "Co3": 1.56}, "spin_polarisation_at_fermi_level_percent": -53, "with_spin_orbit": {"sizes_of_spin_moments_μB": {"Sc": 0.33, "Hf": 0.33, "Co": {"from": 1.5, "to": 1.8}}, "net_spin_moment_μB_per_formula_unit": 11.53}, "without_it_on_the_same_k_points": {"sizes_of_spin_moments_μB": {"Sc": 0.34, "Hf": 0.34, "Co": {"from": 1.51, "to": 1.8}}, "net_spin_moment_μB_per_formula_unit": 11.53}, "list_of_orders": [{"order": "parallel spins", "energy_meV_per_magnetic_atom": -1.8}, {"order": "spins opposed in none of the Co2–Co3 pairs at 2.39 Å, none of the Co1–Co3 pairs at 2.40 Å and all of the Co2–Co3 pairs at 2.44 Å", "energy_meV_per_magnetic_atom": 68}, {"order": "spins opposed in half of the Co2–Co3 pairs at 2.39 Å, half of the Co1–Co3 pairs at 2.40 Å and half of the Co2–Co3 pairs at 2.44 Å", "energy_meV_per_magnetic_atom": 81}, {"order": "spins opposed in all of the Co2–Co3 pairs at 2.39 Å, none of the Co1–Co3 pairs at 2.40 Å and none of the Co2–Co3 pairs at 2.44 Å", "energy_meV_per_magnetic_atom": 95}]}, "ground_state": {"method": "r²SCAN", "program": "dft", "energy_above_hull_meV_per_atom": 44}, "notes_on_the_results": {"notes": ["By their coarse meshes of k-points, the list's energies can be several meV off.", "The polarisation is averaged over about 0.1 eV, and is negative since it favours the minority spin.", "The opposed moments on Sc and Hf are too small to count in the order's name, and over 0.5 μB they would make it ferrimagnetic.", "This is the lowest state found from 16 collinear starts. The list's distances and energies, per Co, are from rougher runs with fewer k-points, on the structure relaxed from parallel spins. With the two compared states relaxed and with the full k-points, the best other state (spins opposed in half of the Co2–Co3 pairs at 2.39 Å, half of Co1–Co3 at 2.40 Å and half of Co2–Co3 at 2.44 Å) lies 59 meV per Co higher. The list leaves out further states, from +97 up.", "The best other state, which lay at +81 meV per Co in the rougher runs, has relaxed into a structure that differs from the ground state's by a strain of up to 2.7% and shifts of up to 0.12 Å. A start with parallel spins that is relaxed from there reaches no clearly lower form."]}}